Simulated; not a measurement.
{"series": "A molecule breaks one of a surface atom's bonds (the proton's relay: none; the surface: Ge(100)-(2×1), with one H on each dimer atom; the site: 1; the bond: to *Ge (a back bond); the atom's end groups: (OH)₂; the atom's bonds to the solid: 2; the earlier steps: 1 × H₂O)", "what_changes": "the etchant", "about": "These values are gathered from the members' own records, and the series may have further members that aren't given here. A pair of members is compared in the methods that have both. The methods disagree on it if two put it in opposite orders, each by more than any stated margin, and it's otherwise too close to tell if one is within that margin. Signs are counted likewise. A percentage is null where the mean size is within the margin. Agreement between methods doesn't show that they're right.", "quantities": [{"quantity": "the barrier from the lowest earlier minimum on the surface to the saddle, in eV", "methods_and_checks": ["Plane-wave PAW DFT on slabs in VASP 6.6.1, with no zero-point terms. A learned potential proposed the structures, r²SCAN+rVV10 converged them, and any other method is a single point on those. Where 17 saddles from the same search were set against experiments, mostly for small molecules on silicon and metals, r²SCAN+rVV10's energy from the gas was off by 0.38 eV on average (70% of their mean size), and too low in 16. Against seven measured activation energies of eliminations from silanes, halodisilanes and germanes in the gas, r²SCAN+rVV10 with zero-point terms was off by 0.18 eV on average (8%), and missed our mark on the changes between like reactions (0.28 eV off, or about 100% of their mean size). On those molecules ωB97M-V (7%) and CCSD(T) (5%) met our marks. The highest step of one atom's removal didn't predict the measured activation energies of eight whole etches of Si and SiO₂, and missed our mark. Three of those, all by halogens or their atoms, had a stage for which no path to a stable product was found, and the other five were off by 0.8 eV on average (about 80%). These checks, and any counts of repeated searches, are from calculations in our DFT code, another code. The quickest 26 of 28 steps that were searched afresh in both codes had the same sort of outcome, though in one a search found only a part of the path. Their r²SCAN+rVV10 barriers and other energies differed by a mean 0.018 eV (under 2%), and by at most 0.05 eV but for two reaction energies (0.13 and 0.28 eV), whose searches probably found different products. The other 2 weren't compared. RPBE has no dispersion term, so can put a state that dispersion binds, as it does a large adsorbed molecule, far too high. The methods' agreement is therefore also counted without it. A value “on a cluster” is a hybrid's on the slab, corrected to the named method on a cluster that is cut from it, and so isn't independent of that hybrid's."], "members": [{"member": "HF", "r²SCAN+rVV10": 1.88, "HSE06-D3(BJ)": 2.06, "rev-vdW-DF2": 1.82, "RPBE": 1.8, "ωB97M-V on a cluster": 2.13}, {"member": "H₂O", "r²SCAN+rVV10": 1.58, "HSE06-D3(BJ)": 1.72, "rev-vdW-DF2": 1.57, "RPBE": 1.66, "ωB97M-V on a cluster": 1.73}], "agreement": {"margin": 0.03, "all methods but RPBE and ωB97M-V on a cluster": {"on_each_member's_sign": {"agree": 2, "disagree": 0}, "on_each_pair's_order": {"agree": 1, "disagree": 0}}, "all methods": {"on_each_member's_sign": {"agree": 2, "disagree": 0}, "on_each_pair's_order": {"agree": 1, "disagree": 0}}, "HSE06-D3(BJ) against r²SCAN+rVV10": {"on_each_member's_sign": {"agree": 2, "disagree": 0}, "on_each_pair's_order": {"agree": 1, "disagree": 0}, "mean_difference": 0.16, "mean_absolute_difference_as_percent_of_the_mean_size": 9.2, "mean_absolute_difference_in_changes_between_members_as_percent_of_their_mean_size": 13.3}, "rev-vdW-DF2 against r²SCAN+rVV10": {"on_each_member's_sign": {"agree": 2, "disagree": 0}, "on_each_pair's_order": {"agree": 1, "disagree": 0}, "mean_difference": -0.035, "mean_absolute_difference_as_percent_of_the_mean_size": 2.0, "mean_absolute_difference_in_changes_between_members_as_percent_of_their_mean_size": 16.7}, "RPBE against r²SCAN+rVV10": {"on_each_member's_sign": {"agree": 2, "disagree": 0}, "on_each_pair's_order": {"agree": 1, "disagree": 0}, "mean_difference": 0.0, "mean_absolute_difference_as_percent_of_the_mean_size": 4.6, "mean_absolute_difference_in_changes_between_members_as_percent_of_their_mean_size": 53.3}, "ωB97M-V on a cluster against r²SCAN+rVV10": {"on_each_member's_sign": {"agree": 2, "disagree": 0}, "on_each_pair's_order": {"agree": 1, "disagree": 0}, "mean_difference": 0.2, "mean_absolute_difference_as_percent_of_the_mean_size": 11.6, "mean_absolute_difference_in_changes_between_members_as_percent_of_their_mean_size": 33.3}}}, {"quantity": "the largest rise on the whole way from the reactants to the products, any desorption included, in eV", "methods_and_checks": ["Plane-wave PAW DFT on slabs in VASP 6.6.1, with no zero-point terms. A learned potential proposed the structures, r²SCAN+rVV10 converged them, and any other method is a single point on those. Where 17 saddles from the same search were set against experiments, mostly for small molecules on silicon and metals, r²SCAN+rVV10's energy from the gas was off by 0.38 eV on average (70% of their mean size), and too low in 16. Against seven measured activation energies of eliminations from silanes, halodisilanes and germanes in the gas, r²SCAN+rVV10 with zero-point terms was off by 0.18 eV on average (8%), and missed our mark on the changes between like reactions (0.28 eV off, or about 100% of their mean size). On those molecules ωB97M-V (7%) and CCSD(T) (5%) met our marks. The highest step of one atom's removal didn't predict the measured activation energies of eight whole etches of Si and SiO₂, and missed our mark. Three of those, all by halogens or their atoms, had a stage for which no path to a stable product was found, and the other five were off by 0.8 eV on average (about 80%). These checks, and any counts of repeated searches, are from calculations in our DFT code, another code. The quickest 26 of 28 steps that were searched afresh in both codes had the same sort of outcome, though in one a search found only a part of the path. Their r²SCAN+rVV10 barriers and other energies differed by a mean 0.018 eV (under 2%), and by at most 0.05 eV but for two reaction energies (0.13 and 0.28 eV), whose searches probably found different products. The other 2 weren't compared. RPBE has no dispersion term, so can put a state that dispersion binds, as it does a large adsorbed molecule, far too high. The methods' agreement is therefore also counted without it. A value “on a cluster” is a hybrid's on the slab, corrected to the named method on a cluster that is cut from it, and so isn't independent of that hybrid's."], "members": [{"member": "HF", "r²SCAN+rVV10": 1.88, "HSE06-D3(BJ)": 2.06, "rev-vdW-DF2": 1.82, "RPBE": 1.8, "ωB97M-V on a cluster": 2.13}, {"member": "H₂O", "r²SCAN+rVV10": 1.58, "HSE06-D3(BJ)": 1.72, "rev-vdW-DF2": 1.57, "RPBE": 1.66, "ωB97M-V on a cluster": 1.73}], "agreement": {"margin": 0.03, "all methods but RPBE and ωB97M-V on a cluster": {"on_each_member's_sign": {"agree": 2, "disagree": 0}, "on_each_pair's_order": {"agree": 1, "disagree": 0}}, "all methods": {"on_each_member's_sign": {"agree": 2, "disagree": 0}, "on_each_pair's_order": {"agree": 1, "disagree": 0}}, "HSE06-D3(BJ) against r²SCAN+rVV10": {"on_each_member's_sign": {"agree": 2, "disagree": 0}, "on_each_pair's_order": {"agree": 1, "disagree": 0}, "mean_difference": 0.16, "mean_absolute_difference_as_percent_of_the_mean_size": 9.2, "mean_absolute_difference_in_changes_between_members_as_percent_of_their_mean_size": 13.3}, "rev-vdW-DF2 against r²SCAN+rVV10": {"on_each_member's_sign": {"agree": 2, "disagree": 0}, "on_each_pair's_order": {"agree": 1, "disagree": 0}, "mean_difference": -0.035, "mean_absolute_difference_as_percent_of_the_mean_size": 2.0, "mean_absolute_difference_in_changes_between_members_as_percent_of_their_mean_size": 16.7}, "RPBE against r²SCAN+rVV10": {"on_each_member's_sign": {"agree": 2, "disagree": 0}, "on_each_pair's_order": {"agree": 1, "disagree": 0}, "mean_difference": 0.0, "mean_absolute_difference_as_percent_of_the_mean_size": 4.6, "mean_absolute_difference_in_changes_between_members_as_percent_of_their_mean_size": 53.3}, "ωB97M-V on a cluster against r²SCAN+rVV10": {"on_each_member's_sign": {"agree": 2, "disagree": 0}, "on_each_pair's_order": {"agree": 1, "disagree": 0}, "mean_difference": 0.2, "mean_absolute_difference_as_percent_of_the_mean_size": 11.6, "mean_absolute_difference_in_changes_between_members_as_percent_of_their_mean_size": 33.3}}}, {"quantity": "the saddle's energy from the gas, in eV", "methods_and_checks": ["Plane-wave PAW DFT on slabs in VASP 6.6.1, with no zero-point terms. A learned potential proposed the structures, r²SCAN+rVV10 converged them, and any other method is a single point on those. Where 17 saddles from the same search were set against experiments, mostly for small molecules on silicon and metals, r²SCAN+rVV10's energy from the gas was off by 0.38 eV on average (70% of their mean size), and too low in 16. Against seven measured activation energies of eliminations from silanes, halodisilanes and germanes in the gas, r²SCAN+rVV10 with zero-point terms was off by 0.18 eV on average (8%), and missed our mark on the changes between like reactions (0.28 eV off, or about 100% of their mean size). On those molecules ωB97M-V (7%) and CCSD(T) (5%) met our marks. The highest step of one atom's removal didn't predict the measured activation energies of eight whole etches of Si and SiO₂, and missed our mark. Three of those, all by halogens or their atoms, had a stage for which no path to a stable product was found, and the other five were off by 0.8 eV on average (about 80%). These checks, and any counts of repeated searches, are from calculations in our DFT code, another code. The quickest 26 of 28 steps that were searched afresh in both codes had the same sort of outcome, though in one a search found only a part of the path. Their r²SCAN+rVV10 barriers and other energies differed by a mean 0.018 eV (under 2%), and by at most 0.05 eV but for two reaction energies (0.13 and 0.28 eV), whose searches probably found different products. The other 2 weren't compared. RPBE has no dispersion term, so can put a state that dispersion binds, as it does a large adsorbed molecule, far too high. The methods' agreement is therefore also counted without it. A value “on a cluster” is a hybrid's on the slab, corrected to the named method on a cluster that is cut from it, and so isn't independent of that hybrid's."], "members": [{"member": "HF", "r²SCAN+rVV10": 1.27, "HSE06-D3(BJ)": 1.53, "rev-vdW-DF2": 1.27, "RPBE": 1.6, "ωB97M-V on a cluster": 1.6}, {"member": "H₂O", "r²SCAN+rVV10": 1.07, "HSE06-D3(BJ)": 1.24, "rev-vdW-DF2": 1.09, "RPBE": 1.44, "ωB97M-V on a cluster": 1.27}], "agreement": {"margin": 0.03, "all methods but RPBE and ωB97M-V on a cluster": {"on_each_member's_sign": {"agree": 2, "disagree": 0}, "on_each_pair's_order": {"agree": 1, "disagree": 0}}, "all methods": {"on_each_member's_sign": {"agree": 2, "disagree": 0}, "on_each_pair's_order": {"agree": 1, "disagree": 0}}, "HSE06-D3(BJ) against r²SCAN+rVV10": {"on_each_member's_sign": {"agree": 2, "disagree": 0}, "on_each_pair's_order": {"agree": 1, "disagree": 0}, "mean_difference": 0.215, "mean_absolute_difference_as_percent_of_the_mean_size": 18.4, "mean_absolute_difference_in_changes_between_members_as_percent_of_their_mean_size": 45.0}, "rev-vdW-DF2 against r²SCAN+rVV10": {"on_each_member's_sign": {"agree": 2, "disagree": 0}, "on_each_pair's_order": {"agree": 1, "disagree": 0}, "mean_difference": 0.01, "mean_absolute_difference_as_percent_of_the_mean_size": 0.9, "mean_absolute_difference_in_changes_between_members_as_percent_of_their_mean_size": 10.0}, "RPBE against r²SCAN+rVV10": {"on_each_member's_sign": {"agree": 2, "disagree": 0}, "on_each_pair's_order": {"agree": 1, "disagree": 0}, "mean_difference": 0.35, "mean_absolute_difference_as_percent_of_the_mean_size": 29.9, "mean_absolute_difference_in_changes_between_members_as_percent_of_their_mean_size": 20.0}, "ωB97M-V on a cluster against r²SCAN+rVV10": {"on_each_member's_sign": {"agree": 2, "disagree": 0}, "on_each_pair's_order": {"agree": 1, "disagree": 0}, "mean_difference": 0.265, "mean_absolute_difference_as_percent_of_the_mean_size": 22.6, "mean_absolute_difference_in_changes_between_members_as_percent_of_their_mean_size": 65.0}}}, {"quantity": "the adsorption energy, in eV", "methods_and_checks": ["Plane-wave PAW DFT on slabs in VASP 6.6.1, with no zero-point terms. A learned potential proposed the structures, r²SCAN+rVV10 converged them, and any other method is a single point on those. Where 17 saddles from the same search were set against experiments, mostly for small molecules on silicon and metals, r²SCAN+rVV10's energy from the gas was off by 0.38 eV on average (70% of their mean size), and too low in 16. Against seven measured activation energies of eliminations from silanes, halodisilanes and germanes in the gas, r²SCAN+rVV10 with zero-point terms was off by 0.18 eV on average (8%), and missed our mark on the changes between like reactions (0.28 eV off, or about 100% of their mean size). On those molecules ωB97M-V (7%) and CCSD(T) (5%) met our marks. The highest step of one atom's removal didn't predict the measured activation energies of eight whole etches of Si and SiO₂, and missed our mark. Three of those, all by halogens or their atoms, had a stage for which no path to a stable product was found, and the other five were off by 0.8 eV on average (about 80%). These checks, and any counts of repeated searches, are from calculations in our DFT code, another code. The quickest 26 of 28 steps that were searched afresh in both codes had the same sort of outcome, though in one a search found only a part of the path. Their r²SCAN+rVV10 barriers and other energies differed by a mean 0.018 eV (under 2%), and by at most 0.05 eV but for two reaction energies (0.13 and 0.28 eV), whose searches probably found different products. The other 2 weren't compared. RPBE has no dispersion term, so can put a state that dispersion binds, as it does a large adsorbed molecule, far too high. The methods' agreement is therefore also counted without it. A value “on a cluster” is a hybrid's on the slab, corrected to the named method on a cluster that is cut from it, and so isn't independent of that hybrid's."], "members": [{"member": "HF", "r²SCAN+rVV10": -0.61, "HSE06-D3(BJ)": -0.53, "rev-vdW-DF2": -0.55, "RPBE": -0.2, "ωB97M-V on a cluster": -0.53}, {"member": "H₂O", "r²SCAN+rVV10": -0.51, "HSE06-D3(BJ)": -0.48, "rev-vdW-DF2": -0.48, "RPBE": -0.22, "ωB97M-V on a cluster": -0.46}], "agreement": {"margin": 0.03, "all methods but RPBE and ωB97M-V on a cluster": {"on_each_member's_sign": {"agree": 2, "disagree": 0}, "on_each_pair's_order": {"agree": 1, "disagree": 0}}, "all methods": {"on_each_member's_sign": {"agree": 2, "disagree": 0}, "on_each_pair's_order": {"agree": 0, "disagree": 0, "too_close_to_tell": 1}}, "HSE06-D3(BJ) against r²SCAN+rVV10": {"on_each_member's_sign": {"agree": 2, "disagree": 0}, "on_each_pair's_order": {"agree": 1, "disagree": 0}, "mean_difference": 0.055, "mean_absolute_difference_as_percent_of_the_mean_size": 9.8, "mean_absolute_difference_in_changes_between_members_as_percent_of_their_mean_size": 50.0}, "rev-vdW-DF2 against r²SCAN+rVV10": {"on_each_member's_sign": {"agree": 2, "disagree": 0}, "on_each_pair's_order": {"agree": 1, "disagree": 0}, "mean_difference": 0.045, "mean_absolute_difference_as_percent_of_the_mean_size": 8.0, "mean_absolute_difference_in_changes_between_members_as_percent_of_their_mean_size": 30.0}, "RPBE against r²SCAN+rVV10": {"on_each_member's_sign": {"agree": 2, "disagree": 0}, "on_each_pair's_order": {"agree": 0, "disagree": 0, "too_close_to_tell": 1}, "mean_difference": 0.35, "mean_absolute_difference_as_percent_of_the_mean_size": 62.5, "mean_absolute_difference_in_changes_between_members_as_percent_of_their_mean_size": 120.0}, "ωB97M-V on a cluster against r²SCAN+rVV10": {"on_each_member's_sign": {"agree": 2, "disagree": 0}, "on_each_pair's_order": {"agree": 1, "disagree": 0}, "mean_difference": 0.065, "mean_absolute_difference_as_percent_of_the_mean_size": 11.6, "mean_absolute_difference_in_changes_between_members_as_percent_of_their_mean_size": 30.0}}}, {"quantity": "the reaction energy, in eV", "methods_and_checks": ["Plane-wave PAW DFT on slabs in VASP 6.6.1, with no zero-point terms. A learned potential proposed the structures, r²SCAN+rVV10 converged them, and any other method is a single point on those. Where 17 saddles from the same search were set against experiments, mostly for small molecules on silicon and metals, r²SCAN+rVV10's energy from the gas was off by 0.38 eV on average (70% of their mean size), and too low in 16. Against seven measured activation energies of eliminations from silanes, halodisilanes and germanes in the gas, r²SCAN+rVV10 with zero-point terms was off by 0.18 eV on average (8%), and missed our mark on the changes between like reactions (0.28 eV off, or about 100% of their mean size). On those molecules ωB97M-V (7%) and CCSD(T) (5%) met our marks. The highest step of one atom's removal didn't predict the measured activation energies of eight whole etches of Si and SiO₂, and missed our mark. Three of those, all by halogens or their atoms, had a stage for which no path to a stable product was found, and the other five were off by 0.8 eV on average (about 80%). These checks, and any counts of repeated searches, are from calculations in our DFT code, another code. The quickest 26 of 28 steps that were searched afresh in both codes had the same sort of outcome, though in one a search found only a part of the path. Their r²SCAN+rVV10 barriers and other energies differed by a mean 0.018 eV (under 2%), and by at most 0.05 eV but for two reaction energies (0.13 and 0.28 eV), whose searches probably found different products. The other 2 weren't compared. RPBE has no dispersion term, so can put a state that dispersion binds, as it does a large adsorbed molecule, far too high. The methods' agreement is therefore also counted without it. A value “on a cluster” is a hybrid's on the slab, corrected to the named method on a cluster that is cut from it, and so isn't independent of that hybrid's."], "members": [{"member": "HF", "r²SCAN+rVV10": -0.2, "HSE06-D3(BJ)": 0.0, "rev-vdW-DF2": -0.05, "RPBE": 0.26, "ωB97M-V on a cluster": -0.19}, {"member": "H₂O", "r²SCAN+rVV10": 0.17, "HSE06-D3(BJ)": 0.31, "rev-vdW-DF2": 0.29, "RPBE": 0.68, "ωB97M-V on a cluster": 0.16}], "agreement": {"margin": 0.03, "all methods but RPBE and ωB97M-V on a cluster": {"on_each_member's_sign": {"agree": 1, "disagree": 0, "too_close_to_tell": 1}, "on_each_pair's_order": {"agree": 1, "disagree": 0}}, "all methods": {"on_each_member's_sign": {"agree": 1, "disagree": 1}, "on_each_pair's_order": {"agree": 1, "disagree": 0}}, "HSE06-D3(BJ) against r²SCAN+rVV10": {"on_each_member's_sign": {"agree": 1, "disagree": 0, "too_close_to_tell": 1}, "on_each_pair's_order": {"agree": 1, "disagree": 0}, "mean_difference": 0.17, "mean_absolute_difference_as_percent_of_the_mean_size": 91.9, "mean_absolute_difference_in_changes_between_members_as_percent_of_their_mean_size": 16.2}, "rev-vdW-DF2 against r²SCAN+rVV10": {"on_each_member's_sign": {"agree": 2, "disagree": 0}, "on_each_pair's_order": {"agree": 1, "disagree": 0}, "mean_difference": 0.135, "mean_absolute_difference_as_percent_of_the_mean_size": 73.0, "mean_absolute_difference_in_changes_between_members_as_percent_of_their_mean_size": 8.1}, "RPBE against r²SCAN+rVV10": {"on_each_member's_sign": {"agree": 1, "disagree": 1}, "on_each_pair's_order": {"agree": 1, "disagree": 0}, "mean_difference": 0.485, "mean_absolute_difference_as_percent_of_the_mean_size": 262.2, "mean_absolute_difference_in_changes_between_members_as_percent_of_their_mean_size": 13.5}, "ωB97M-V on a cluster against r²SCAN+rVV10": {"on_each_member's_sign": {"agree": 2, "disagree": 0}, "on_each_pair's_order": {"agree": 1, "disagree": 0}, "mean_difference": 0.0, "mean_absolute_difference_as_percent_of_the_mean_size": 5.4, "mean_absolute_difference_in_changes_between_members_as_percent_of_their_mean_size": 5.4}}}]}